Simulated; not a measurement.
{"formula": "Ca2PtCu", "space_group": "Amm2", "property": "Bader charges", "method": {"name": "r²SCAN, with Bader's analysis of the density", "program": "our DFT code", "known_error": "In our tests on over 100 crystals, our DFT code's and VASP's mean charges of an element differed by 0.01 e in the median, and by about 0.3 e at most, in perchlorates, where our DFT code's match a calculation with all the electrons."}, "notes": ["A Bader charge is not an oxidation state: in a salt it's usually smaller, and in an alloy it also counts how the atoms share the space.", "Our own script averages the atoms' charges, and gives any maximum of the density on a bond between two like atoms of a non-metal or metalloid to those atoms.", "Electrons between the atoms, as in an electride, count as an atom's unless the density has a maximum there.", "The values leave out spin–orbit coupling."], "caution": "The crystal's structure or ground state is in some doubt; see the notes after the results.", "values": {"mean_charges_e": {"Ca": 1.35, "Pt": -1.8, "Cu": -0.9}, "mean_basin_volumes_Å3": {"Ca": 14.9, "Pt": 35.7, "Cu": 26.8}}, "structure": {"cell": {"a": 4.259, "b": 4.101, "c": 10.579}, "sites": [["Ca", "2a", 0, 0, 0], ["Ca", "2b", 0.5, 0, 0.2837], ["Pt", "2a", 0, 0, 0.7085], ["Cu", "2b", 0.5, 0, 0.579]], "relaxed_in": "r²SCAN", "starting_structure": "a calculated one from the Alexandria database"}, "ground_state": {"method": "r²SCAN", "program": "our DFT code", "energy_above_hull_meV_per_atom": 19, "magnetic_order": "none"}, "notes_on_the_results": {"notes": ["The remaining notes are on the crystal's structure and ground state.", "Another structure of this formula, one from OQMD in space group P2_1/m, lies 10 meV per atom below the crystal."]}, "run_times": {"this_property": ["Our DFT code, r²SCAN single point with Bader charges (4 atoms, 2,304 k-points): 37 s on 4 vCPUs (AMD EPYC)."]}}